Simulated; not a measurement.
{"formula": "C22H24O16Pr2", "space_group": "P-1", "property": "relaxed structure and formation energy", "method": {"name": "r²SCAN+rVV10", "program": "our DFT code", "known_error": "On molecular and organic crystals with hydrogen in our tests, none with a Hubbard U, it put 14 formation energies 0.1 eV per atom below their measured enthalpies, and made volumes 5% too small, on average. Its competing phases and elements may have used any of our builds. Put on one zero, their energies agreed within 0.13 meV per atom in nine of ten, but about one magnetic run in fifty ended in another state."}, "notes": ["The hull is built from a list of measured and predicted phases of these elements, in the same method. Most of those were relaxed by a learned potential and then loosely by DFT, which in a few left the potential's cell as it was.", "The formation energy leaves out zero-point energy, which matters with so much hydrogen.", "An organic compound can lie far above the hull and still keep, since its bonds change only over high barriers.", "The groups are judged by their atoms' distances, and leave out bonds to metals.", "A label such as H1 counts that element's sites, in the structure's order.", "The formation energy is relative to double hcp Pr, H₂ molecules, graphite and O₂ molecules.", "Our list of phases has no other structure of this formula, so none was compared.", "Pr is calculated as trivalent, with its 4f electrons held in the core, so their moment and levels are left out. Its PAW file is pslibrary's, regenerated with an added f projector that was set by agreement with VASP.", "Holding 4f in the core leaves false steps in formation energy from one lanthanide to the next. In our tests against measurement, and relative to La₂O₃, the sesquioxides in plain r²SCAN are bound too weakly by 0.4 eV for each Pr, 0.25 for Nd and 0.1 for Sm, and too strongly by up to 0.1 for Tb to Er and 0.2 for Tm. Gd's and Lu's, with 4f in the valence, are 0.15 and 0.2 too weak on that scale. The steps are smaller in alloys. The energy above the hull mostly cancels these steps. A frozen 4f shell overstates the lanthanides' contraction. In our r²SCAN tests against measured cells, insulators' volumes were typically 2% too large with Pr or Nd and 1 to 2% too small with Dy to Tm, against 0.5% too large with Y, La or Lu. Pr's filled 4f level can really lie above the anions' bands, and narrow the gap greatly. Pr₂O₃'s measured optical gap is 3.9 eV (quoted by Boust et al., arXiv:2110.00400), while in our test HSE06 gave 5.3 with Pr's 4f shell frozen.", "The gap in r²SCAN+rVV10 is usually too narrow, unless a real 4f level lies inside it."], "caution": "Some of these results are doubtful; see the notes after them.", "values": {"formation_energy_eV_per_atom": -0.835, "energy_above_hull_meV_per_atom": 113, "band_gap_eV": 3.76, "gap_is_direct": false, "least_direct_gap_eV": 3.85, "density_g_per_cm3": 2.12, "volume_Å3_per_atom": 10.12, "magnetic_order_without_4f_moments": "none", "covalent_groups_of_non_metals_per_formula_unit": {"C6H8O4": 1, "H2O": 4, "C8H4O4": 2}, "dimensions_of_bonding": 2, "is_polar": false, "nearest_neighbours_Å": {"H–O": 0.98, "H–C": 1.08, "C–O": 1.25, "C–C": 1.39, "Pr–O": 2.35}, "neighbours": {"Pr": "9 O at 2.35 to 2.63 Å", "H1, H3, H4, H5, H7, H8, H11 and H12": "1 C at 1.08 to 1.10 Å", "H2, H6, H9 and H10": "1 O at 0.98 to 0.99 Å, facing 1 O at 1.65 to 1.74 Å (O–H···O 164 to 173°)", "C1 and C3": "2 H at 1.09 to 1.10 Å (108 to 110° apart) and 2 C at 1.50 to 1.54 Å (C–C–C 111 to 112°)", "C2, C5 and C11": "2 O at 1.25 to 1.29 Å (119 to 124° apart) and 1 C at 1.48 to 1.50 Å", "C4, C7, C8 and C9": "1 H at 1.08 Å and 2 C at 1.39 to 1.40 Å (C–C–C 120 to 121°)", "C6 and C10": "3 C at 1.39 to 1.49 Å", "O1": "1 C at 1.25 Å", "O2 and O6": "1 C at 1.27 Å and 2 Pr at 2.53 to 2.63 Å", "O3 and O5": "2 H at 0.98 to 0.99 Å (108 to 109° apart) and 1 Pr at 2.46 to 2.49 Å", "O4, O7 and O8": "1 C at 1.25 to 1.29 Å and 1 Pr at 2.35 to 2.57 Å"}, "shortest_distances_of_other_pairs_Å": {"Pr–C": 2.91}, "lowest_mixture_of_other_formulas": [{"formula": "H2O", "space_group": "R-3", "share_of_atoms": 0.445, "formation_energy_eV_per_atom": -1.067, "structure_is_from": "the Materials Project"}, {"formula": "C", "share_of_atoms": 0.336}, {"formula": "Pr(OH)3", "space_group": "P6_3/m", "share_of_atoms": 0.164, "formation_energy_eV_per_atom": -2.097, "structure_is_from": "the Materials Project"}, {"formula": "Pr(CO3)(OH)", "space_group": "P2_12_12_1", "share_of_atoms": 0.055, "formation_energy_eV_per_atom": -2.358, "structure_is_by_analogy": true}], "energy_above_that_mixture_meV_per_atom": 113}, "structure": {"cell": {"a": 6.961, "b": 9.905, "c": 10.715, "alpha": 97.22, "beta": 110.5, "gamma": 105.23}, "sites": [["Pr", "2i", 0.2544, 0.4106, 0.0721], ["H", "2i", 0.0371, 0.6658, 0.6965], ["H", "2i", 0.1075, 0.8637, 0.01], ["H", "2i", 0.0336, 0.8644, 0.2906], ["H", "2i", 0.107, 0.3975, 0.5696], ["H", "2i", 0.1452, 0.5868, 0.4386], ["H", "2i", 0.2224, 0.7709, 0.1054], ["H", "2i", 0.1866, 0.831, 0.5276], ["H", "2i", 0.2919, 0.658, 0.6991], ["H", "2i", 0.2438, 0.1193, 0.9252], ["H", "2i", 0.431, 0.2384, 0.9079], ["H", "2i", 0.3621, 0.3194, 0.4451], ["H", "2i", 0.4138, 0.0417, 0.7229], ["C", "2i", 0.0145, 0.4721, 0.5649], ["C", "2i", 0.1053, 0.1249, 0.2148], ["C", "2i", 0.1345, 0.5956, 0.6961], ["C", "2i", 0.1365, 0.9563, 0.3768], ["C", "2i", 0.1737, 0.5367, 0.8221], ["C", "2i", 0.1878, 0.0941, 0.3532], ["C", "2i", 0.2224, 0.9381, 0.5094], ["C", "2i", 0.3205, 0.2123, 0.463], ["C", "2i", 0.3511, 0.0565, 0.6195], ["C", "2i", 0.3982, 0.1948, 0.5963], ["C", "2i", 0.4736, 0.6738, 0.2909], ["O", "2i", 0.075, 0.9523, 0.8774], ["O", "2i", 0.0363, 0.5157, 0.8764], ["O", "2i", 0.0884, 0.7939, 0.0667], ["O", "2i", 0.2264, 0.2376, 0.2016], ["O", "2i", 0.3505, 0.2176, 0.966], ["O", "2i", 0.3425, 0.5016, 0.8727], ["O", "2i", 0.4042, 0.6854, 0.1658], ["O", "2i", 0.4363, 0.5519, 0.3169]], "relaxed_in": "r²SCAN+rVV10", "before_relaxation": {"source": "a measured one from the Crystallography Open Database", "space_group": "P-1", "cell": {"a": 6.995, "b": 10.155, "c": 10.61, "alpha": 94.7, "beta": 107.92, "gamma": 107.68}, "sites": [["Pr", "2i", 0.245, 0.4145, 0.078], ["H", "2i", 0.0672, 0.6549, 0.6919], ["H", "2i", 0.0855, 0.8596, 0.0241], ["H", "2i", 0.0905, 0.8897, 0.3325], ["H", "2i", 0.0985, 0.4087, 0.5656], ["H", "2i", 0.117, 0.5806, 0.4274], ["H", "2i", 0.1615, 0.7748, 0.1086], ["H", "2i", 0.2176, 0.861, 0.5527], ["H", "2i", 0.2826, 0.6438, 0.6851], ["H", "2i", 0.3146, 0.1657, 0.9854], ["H", "2i", 0.3789, 0.2608, 0.9042], ["H", "2i", 0.3793, 0.3087, 0.4557], ["H", "2i", 0.4108, 0.0546, 0.7253], ["C", "2i", 0.0198, 0.4724, 0.5665], ["C", "2i", 0.14, 0.1282, 0.2313], ["C", "2i", 0.1457, 0.591, 0.6913], ["C", "2i", 0.1729, 0.968, 0.4013], ["C", "2i", 0.1844, 0.5377, 0.822], ["C", "2i", 0.2217, 0.1024, 0.3714], ["C", "2i", 0.2469, 0.9511, 0.5332], ["C", "2i", 0.3436, 0.2188, 0.4754], ["C", "2i", 0.3638, 0.0668, 0.6364], ["C", "2i", 0.4116, 0.2015, 0.6077], ["C", "2i", 0.4657, 0.6696, 0.2844], ["O", "2i", 0.0245, 0.9605, 0.8559], ["O", "2i", 0.0388, 0.505, 0.8728], ["O", "2i", 0.1049, 0.7807, 0.0265], ["O", "2i", 0.235, 0.2463, 0.2121], ["O", "2i", 0.2798, 0.226, 0.9377], ["O", "2i", 0.3604, 0.5227, 0.8811], ["O", "2i", 0.4078, 0.683, 0.1604], ["O", "2i", 0.4236, 0.5515, 0.3144]]}}, "measured": ["Measured at an unlisted temperature: a = 6.995 Å, b = 10.155 Å, c = 10.610 Å, α = 94.70°, β = 107.92° and γ = 107.68° (Sen et al., New Journal of Chemistry, 2025; COD 7063616). The relaxed volume is 3.3% smaller. In the measured cell, the relaxed fractional coordinates put the farthest atom 0.70 Å from its measured place."], "notes_on_the_results": {"notes": ["DFT reaches this structure both by itself and after a learned potential has taken the relaxation's first steps. No distortion of lower symmetry was looked for, except any that an order of spins or orbitals brings, so the crystal may be unstable against one.", "The crystal's relaxation moved far from the starting structure.", "Through its 9 O, Pr shares edges with 2 Pr. That count leaves out C.", "The strongest bonds, judged by their lengths, form layers, and the shortest contact between those is H–O at 1.65 Å. Between atoms other than H it is O–O at 2.63 Å.", "No moments survive from a start with parallel spins.", "The band gap is indirect, from the zone-boundary point k = (0, 0.5, −0.5) to the zone-boundary point k = (0.5, 0, 0). The least direct gap lies at the zone-boundary point k = (0, 0.5, −0.5). Here k is in the reciprocal axes of the conventional cell."]}, "run_times": {"relaxation_and_ground_state": ["The learned potential PET-OMat, first guess at the structure, which DFT may not use (64 atoms): 41 s on 4 vCPUs (AMD EPYC).", "Our DFT code, r²SCAN+rVV10 single point, 2 runs (64 atoms, 18 k-points, spin-polarised): 18 to 22 s each on 16 vCPUs (AMD EPYC).", "Our DFT code, r²SCAN+rVV10 relaxation, 4 runs (64 atoms): from 16 s (12 k-points, 5 steps) to 43 s (18 k-points, 11 steps) on 16 vCPUs (AMD EPYC), summing to 2.0 min.", "Our DFT code, r²SCAN+rVV10 single point with band energies, 2 runs (64 atoms, 18 k-points): 17 s (bands at 29 k-points) and 40 s (bands at 77 k-points) on 16 vCPUs (AMD EPYC).", "Together these used 61 vCPU-minutes."]}}